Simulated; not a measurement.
{"formula": "C13H12FNO4", "space_group": "P-1", "property": "refractive index and optical absorption", "method": {"name": "r²SCAN+rVV10 by independent particles, moved to HSE06's gap, without excitons, local fields, phonons or spin–orbit coupling", "program": "dft", "known_error": "In our tests on three crystals of molecules or rare-gas atoms the refractive index was 6 to 9% too high, partly because their relaxed cells are denser than the measured ones."}, "notes": ["Local fields, which are strong in a molecule or a molecular ion, would lower the index most along its bonds, and can halve the birefringence, though they hardly changed a carbonate's.", "The onsets rest on HSE06's gap, which is too narrow in such crystals, and leave out excitons, which lower a real edge and so take back much of that error, or reverse it. In our two tests, that gap lay 0.3 and 0.4 eV above the measured edge of absorption.", "Coordinates of k are in the reciprocal axes of the conventional cell.", "The remaining notes are on the crystal's structure and ground state.", "In a crystal of molecules, the gap in r²SCAN+rVV10 was typically 35 to 45% narrower than by G₀W₀ in our tests."], "values": {"refractive_index_at_long_wavelengths": 1.77, "electronic_permittivity": 3.12, "refractive_index_at_589_nm": 1.84, "refractive_index_at_589_nm_by_polarisation": {"at 23° from b": 1.49, "at 17° from c": 1.84, "at 44° from a": 2.13}, "birefringence_at_long_wavelengths": 0.516, "birefringence_at_589_nm": 0.638, "abbe_number": 13, "onset_of_direct_absorption_at_1_per_μm_eV": 3.7, "onset_above_band_gap_eV": 0.11, "onset_of_direct_absorption_at_10_per_μm_eV": 3.75, "direct_absorption_at_589_nm_per_μm": 0, "efficiency_of_an_ideal_solar_cell_0.5_μm_thick_by_direct_absorption_percent": 0.6}, "structure": {"cell": {"a": 6.223, "b": 9.251, "c": 10.634, "alpha": 87.98, "beta": 79.11, "gamma": 72.24}, "sites": [["C", "2i", 0.0273, 0.1377, 0.1766], ["C", "2i", 0.0267, 0.6133, 0.3209], ["C", "2i", 0.0821, 0.3154, 0.5605], ["C", "2i", 0.0714, 0.9866, 0.7691], ["C", "2i", 0.0935, 0.3693, 0.7797], ["C", "2i", 0.2608, 0.6566, 0.7035], ["C", "2i", 0.2848, 0.0858, 0.1402], ["C", "2i", 0.2771, 0.7176, 0.9289], ["C", "2i", 0.3104, 0.2306, 0.546], ["C", "2i", 0.3235, 0.2837, 0.7603], ["C", "2i", 0.3847, 0.4433, 0.2077], ["C", "2i", 0.3882, 0.6454, 0.805], ["C", "2i", 0.4363, 0.2136, 0.6423], ["H", "2i", -0.0097, 0.3269, 0.482], ["H", "2i", 0.0113, 0.4207, 0.8732], ["H", "2i", 0.0082, 0.0268, 0.6813], ["H", "2i", 0.0176, 0.0809, 0.8381], ["H", "2i", 0.2584, 0.9455, 0.7459], ["H", "2i", 0.3054, 0.4476, 0.125], ["H", "2i", 0.3384, -0.0159, 0.0792], ["H", "2i", 0.3445, 0.1744, 0.0888], ["H", "2i", 0.335, 0.5216, 0.3876], ["H", "2i", 0.359, 0.0591, 0.2262], ["H", "2i", 0.417, 0.2727, 0.8381], ["H", "2i", 0.3838, 0.8521, 0.3753], ["O", "2i", 0.0348, 0.7401, 0.7305], ["O", "2i", 0.0562, 0.8069, 0.939], ["O", "2i", 0.3371, 0.5925, 0.5991], ["O", "2i", 0.3621, 0.7009, 0.0249], ["N", "2i", 0.2579, 0.5245, 0.3101], ["F", "2i", 0.4147, 0.1612, 0.4311]], "relaxed_in": "r²SCAN+rVV10", "starting_structure": "a measured one from the Crystallography Open Database"}, "ground_state": {"method": "r²SCAN+rVV10", "program": "dft", "energy_above_hull_meV_per_atom": 234, "magnetic_order": "none"}, "notes_on_the_results": {"notes": ["Every transition is moved up by 0.72 eV, which makes the least direct gap 3.61 eV, as in HSE06. The band gap in HSE06 is 3.59 eV, and without phonons nothing is absorbed between the two.", "The transition across r²SCAN+rVV10's least direct gap, at the zone-boundary point k = (0, 0, 0.5), is forbidden or nearly so: its Kane energy 2|p|²/m is under 0.01 eV. The first transition at that point whose mean Kane energy is 1 eV or more lies 0.13 eV higher.", "Some polarisation reaches 1 per μm at 3.67 eV, and at 4.78 eV all of them do, a spread of 1.11 eV. The first polarisation lies at 43° from a and the last at 34° from b, 76° apart.", "Up to 11 eV, the mean ε₂, smoothed by 0.1 eV, has 5 peaks, of which the lowest in energy and the most prominent are 5.8 at 3.9 eV, 1.6 at 5.2 eV, 2.9 at 5.9 eV and 2.7 at 6.7 eV."]}, "run_times": {"this_property": ["HSE06 single point with band energies (62 atoms, 18 k-points, bands at 6 k-points): 31 s on 32 vCPUs (Intel Xeon).", "r²SCAN+rVV10 single point with independent-particle optics (62 atoms, 32 k-points, 243 bands, k·p interpolation between the k-points): 56 s on 16 vCPUs (Intel Xeon).", "r²SCAN+rVV10 single point with independent-particle optics (62 atoms, 32 k-points, 1 k-point for the optics, 85 empty bands): 57 s on 16 vCPUs (Intel Xeon).", "Together these used 47 vCPU-minutes."]}}